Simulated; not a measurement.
{"formula": "FeNi6Zn2", "space_group": "P-62m", "property": "magnetocrystalline anisotropy and orbital moments", "method": {"name": "r²SCAN with spin–orbit coupling, in the projected form, by second variation, summed by tetrahedra", "program": "dft", "known_error": "On 20 ferromagnetic metals in our tests, given their measured structures and orders, it had the measured easy direction for 16 and the anisotropy constant within a factor of two for 10, but another order can reverse its sign. r²SCAN has no unique form for spins that can tilt. On 60 random magnets with small cells, in the DFT code but with smearing, older PAW data and coarser k-meshes, the spin–orbit part in its multicollinear form, which we trust less, differed from the projected form's by a median of 21%, and had the other sign for 6. In the projected form, second variation came within 10% of self-consistent runs for 56 of the 58 of those that had both."}, "notes": ["The anisotropy field is 2K/M, the magnetic hardness is √(K/μ₀M²), and the bound on the energy product is for a coercivity as large as that field.", "The anisotropy is for 0 K, and includes the dipolar energy. We haven't tested the orbital moments against measurements.", "An element's sites are numbered as they come in the structure.", "The remaining notes are on the crystal's structure and ground state.", "r²SCAN puts the magnetic metals Cr, Fe and Co too low in energy beside many of their compounds, so one that has been made can seem unstable, most of all where that element is among its competing phases.", "r²SCAN can give a metal moments that are too large, or that the real one lacks, and can choose the wrong order."], "values": {"anisotropy_constant_MJ_per_m3": 0.23, "anisotropy_energy_meV_per_magnetic_atom": 0.036, "easy_axis": "c", "direction_is_clear_of_the_k_point_error": true, "anisotropy_field_T": 0.91, "magnetic_hardness_parameter": 0.85, "bound_on_the_energy_product_kJ_per_m3": 79, "spin_magnetisation_T": 0.63, "orbital_moments_μB": {"spins along c": {"Fe": 0.049, "Ni1": 0.026, "Ni2": 0.033}, "spins along a": {"Fe": 0.054, "Ni1": 0.035, "Ni2": 0.039}}}, "structure": {"cell": {"a": 6.831, "c": 2.495}, "sites": [["Fe", "1a", 0, 0, 0], ["Ni", "3f", 0.3555, 0, 0], ["Ni", "3g", 0.7003, 0, 0.5], ["Zn", "2d", "1/3", "2/3", 0.5]], "relaxed_in": "r²SCAN", "starting_structure": "a calculated one from the Alexandria database"}, "ground_state": {"method": "r²SCAN", "program": "dft", "energy_above_hull_meV_per_atom": 121, "magnetic_order": "ferromagnetic"}, "notes_on_the_results": {"notes": ["Spin–orbit coupling is added to the collinear state by second variation. In r²SCAN the spin moments within atomic spheres are Fe 3.02, Ni1 0.40, Ni2 0.55 μB. The magnetic atoms are taken to be those of Fe and Ni2.", "The easy axis is c. Spins at right angles to it, along a, cost 0.0360 meV per magnetic atom more, so K = 0.229 MJ/m³, to within about 0.046 from the k-points and how they are summed.", "In meV per magnetic atom, the energy along a less that along c is made of +0.0210 from spin–orbit coupling in second variation with smearing, −0.0056 from removing the smearing and +0.0206 from the dipolar fields between the atoms (without a sample's shape). Half the change in each element's spin–orbit energy is Fe +0.0161, Ni +0.0086, Zn −0.0015. That splits what two elements cause together equally between them, and would add up to the first part if second order were exact.", "Orbital moments are means over a site's atoms, projected on orthogonalised (Löwdin) atomic orbitals, in second variation, and positive where parallel to the atom's spin.", "The dipolar part is summed over the spin density of the run without spin–orbit coupling. It leaves out each atom's field on itself, taking an atom to be all the points that lie nearest to it. With touching spheres as the atoms, it would be +0.0203 meV per magnetic atom, in place of +0.0206.", "In its projected form, r²SCAN sees the spin density only along the direction that is being tested, so a tilt of the spins away from that direction has no exchange field.", "The finest k-mesh has 4,320 points. The directions' energies are summed on it by tetrahedra, which have no smearing but converge more slowly with the k-mesh. The density, the spin and orbital moments and the elements' shares have a Gaussian smearing of 0.1 eV. The PAW data and the cutoff, of 561 eV, are the defaults of the DFT code."]}, "run_times": {"this_property": ["r²SCAN single point (9 atoms, 540 k-points, spin-polarised): 41 s on 4 vCPUs (Intel Xeon).", "NumPy and SciPy, dipolar sum over the spin density: 5 s on 4 vCPUs (Intel Xeon).", "r²SCAN single point with force-theorem magnetic anisotropy, continued from the converged state (9 atoms, 540 k-points, 4,320-point k-mesh for the non-self-consistent bands, spin-polarised): 5.2 min on 4 vCPUs (Intel Xeon).", "Together these used 24 vCPU-minutes."]}}